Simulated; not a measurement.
{"formula": "Sr8Bi5I", "space_group": "I-4", "property": "band gap under pressure", "method": {"name": "r²SCAN+rVV10, from cells of slightly less and more volume with the shape and atoms relaxed, at 0 K", "program": "dft", "known_error": "In our tests of r²SCAN on nine mostly stiff crystals without moments, the gap's dE/d ln V was on average 1.0 eV from the measured one and its dE/dP 7 meV per GPa, though a soft crystal's error per GPa can be many times that."}, "notes": ["The remaining notes are on the crystal's structure and ground state.", "The ground state's two gaps alone don't show whether spin–orbit coupling has inverted the bands.", "Without spin–orbit coupling, the gap in r²SCAN+rVV10 of a compound of Pb, Bi or Po can be far wider than the real one, as it is in PbTe and Bi₂Te₃.", "With spin–orbit coupling a gap in r²SCAN+rVV10 is usually too narrow, unless the bands are inverted, so it needn't be nearer the real one than the gap without."], "caution": "Some of these results are doubtful; see the notes after them.", "values": {"gap_slope_with_pressure_meV_per_GPa": 89.2, "gap_slope_with_log_volume_eV": -2.75, "least_direct_gap_slope_with_log_volume_eV": -2.75, "hydrostatic_bulk_modulus_GPa": 30.9}, "structure": {"cell": {"a": 10.13, "c": 10.132}, "sites": [["Sr", "8g", 0.0738, 0.1678, 0.3017], ["Sr", "8g", 0.0748, 0.3151, 0.9326], ["Bi", "2a", 0, 0, 0], ["Bi", "8g", 0.1318, 0.2492, 0.6175], ["I", "2c", 0, 0.5, 0.25]], "relaxed_in": "r²SCAN+rVV10", "starting_structure": "a calculated one from the Alexandria database"}, "ground_state": {"method": "r²SCAN+rVV10", "program": "dft", "energy_above_hull_meV_per_atom": 0, "band_gap_eV": 1.13, "band_gap_with_spin_orbit_eV": 0.7, "magnetic_order": "none"}, "notes_on_the_results": {"notes": ["With 2% less and more volume (steps of 0.02 in ln V), and the shape and atoms relaxed, the pressure changes by +0.64 and −0.59 GPa, which is a bulk modulus of 30.9 GPa. Each 1% of volume changes a by 0.34% and c by 0.33%.", "The r²SCAN+rVV10 gap changes by +53 meV when squeezed and by −57 meV when stretched, so dE/d ln V is −2.75 eV and dE/dP is 89.2 meV per GPa.", "The gap stays direct, so the least direct gap has nearly the same slope.", "Spin–orbit coupling may invert the bands, and these values, which leave it out, could then be far off."]}, "run_times": {"this_property": ["r²SCAN+rVV10 relaxation in a fixed cell, 5 runs (14 atoms, 72 k-points): from 7 s (1 step) to 13 s (3 steps) on 16 vCPUs (AMD EPYC), summing to 48 s.", "r²SCAN+rVV10 single point with band energies, 3 runs (14 atoms, 3×3×3 k-mesh, bands at 9 k-points): 10 s each on 4 vCPUs (AMD EPYC), summing to 30 s.", "Together these used 15 vCPU-minutes."]}}